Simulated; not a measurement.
{"formula": "LiHgPuO5", "space_group": "C2/c", "property": "band gap", "method": {"name": "HSE06, without phonons or spin–orbit coupling", "program": "dft", "known_error": "We have no test on such magnets, and in our tests on four magnetic dioxides of actinides HSE06 missed the measured gap by 0.3 eV on average."}, "notes": ["Spin–orbit coupling, which is left out, splits a partly filled f shell, and may change this gap markedly.", "Coordinates of k are in the reciprocal axes of the conventional cell.", "The remaining notes are on the crystal's structure and ground state.", "A partly filled 5f shell has several states in r²SCAN, and a calculation can end in one that is up to 0.1 eV per atom above the lowest, with another gap and another ranking of the magnetic orders.", "r²SCAN puts the filled 5f levels of plutonium too high and the empty ones too low, so the real gap may be much wider than r²SCAN's, as it was by 1.5 to 2 eV in our tests of three dioxides.", "r²SCAN can choose the wrong magnetic order, or give one to a crystal that really has none."], "caution": "The crystal's structure or ground state is in some doubt; see the notes after the results.", "values": {"band_gap_eV": 2.54, "gap_type": "direct", "valence_top_at": "zone-boundary point k = (0, 1, 0)", "conduction_bottom_at": "zone-boundary point k = (0, 1, 0)", "least_direct_gap_eV": 2.54, "band_gap_with_spin_orbit_eV": null}, "structure": {"cell": {"a": 6.452, "b": 10.217, "c": 7.675, "beta": 112.17}, "sites": [["Li", "4e", 0, 0.0369, 0.25], ["Hg", "4e", 0, 0.4307, 0.25], ["Pu", "4c", 0.25, 0.25, 0], ["O", "4e", 0, 0.6825, 0.25], ["O", "8f", 0.0426, 0.1685, 0.0674], ["O", "8f", 0.2311, 0.4288, 0.1341]], "relaxed_in": "r²SCAN", "starting_structure": "a calculated one from the Alexandria database"}, "ground_state": {"method": "r²SCAN", "program": "dft", "energy_above_hull_meV_per_atom": 28, "band_gap_eV": 1.34, "band_gap_with_spin_orbit_eV": 1.02, "magnetic_order": "antiferromagnetic"}, "notes_on_the_results": {"notes": ["HSE06 with spin–orbit coupling isn't set up here for magnets. The change that the coupling makes in r²SCAN would leave a gap of 2.22 eV, but what it does to this partly filled shell there needn't hold in HSE06.", "The remaining notes are on the crystal's structure and ground state.", "The ground state's moments on plutonium are the spins alone, without the orbital moments that spin–orbit coupling brings. The real moments on plutonium, and their order, may be quite different, or they may vanish."]}, "run_times": {"this_property": ["HSE06 single point with band energies, 2 runs (16 atoms, 36 k-points, spin-polarised): 3.8 min (bands at 7 k-points) and 6.7 min (bands at 6 k-points) on 16 vCPUs.", "PBEsol+U single point, 2 runs (16 atoms, 12 k-points, spin-polarised): 13 to 15 s each on 4 vCPUs (Intel Xeon).", "PBEsol+U search for the lowest filling of the orbitals (16 atoms, 12 k-points, spin-polarised, light settings): 38 s on 4 vCPUs (Intel Xeon).", "Together these used 2.9 vCPU-hours."]}}